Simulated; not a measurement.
{"formula": "EuAg2", "space_group": "Imma", "property": "magnetic moments under pressure", "method": {"name": "r²SCAN, from cells of slightly less and more volume with the shape and atoms relaxed, at 0 K", "program": "dft", "known_error": "In our tests of r²SCAN on three strongly magnetic metals, the net moment's fall with pressure was within 12% of the measured one in two of them, but three times too small in YFe₂, and in 29 crystals whose d ln m/d ln V was 1 or more, another meta-GGA found no magnetic order in half, and typically differed by a factor of two in the rest."}, "notes": ["The remaining notes are on the crystal's structure and ground state.", "r²SCAN puts Eu's filled 4f levels too high, which narrows the gap of a compound of divalent Eu or closes it, and its volume can be 5% too small.", "r²SCAN can choose the wrong magnetic order in a metal."], "caution": "The crystal's structure or ground state is in some doubt; see the notes after the results.", "values": {"log_moment_slope_with_log_volume": 0.0, "hydrostatic_bulk_modulus_GPa": 50.9}, "structure": {"cell": {"a": 4.772, "b": 7.439, "c": 8.188}, "sites": [["Eu", "4e", 0, 0.25, 0.0437], ["Ag", "8h", 0, 0.0521, 0.6633]], "relaxed_in": "r²SCAN", "starting_structure": "a measured one from the Crystallography Open Database"}, "ground_state": {"method": "r²SCAN", "program": "dft", "energy_above_hull_meV_per_atom": 0, "magnetic_order": "ferromagnetic", "kind_of_order_is_decided_in_this_method": false}, "notes_on_the_results": {"notes": ["With 2% less and more volume (steps of 0.02 in ln V), and the shape and atoms relaxed, in the same magnetic order, the pressure changes by +1.07 and −0.97 GPa, which is a bulk modulus of 50.9 GPa. Each 1% of volume changes a by 0.23%, b by 0.54% and c by 0.23%.", "The integral of the spin density's size, which is 2.39 μB per atom, changes by 0.00% when squeezed and by +0.02% when stretched, so d ln m/d ln V is 0.00. The net moment changes by 0.000 and +0.002 μB per formula unit.", "The remaining notes are on the crystal's structure and ground state.", "Learned potentials relaxed some other structures of this formula and put them higher, and DFT didn't calculate them, so one may still be lower.", "The magnetic order is undecided, since the lowest states are too close to rank with confidence."]}, "run_times": {"this_property": ["r²SCAN relaxation in a fixed cell, 6 runs (6 atoms, 576 k-points, spin-polarised): from 22 s (2 steps) to 43 s (3 steps) on 16 vCPUs (AMD EPYC), summing to 2.8 min."]}}